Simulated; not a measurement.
{"formula": "Ti4Zn2N", "space_group": "Fd-3m", "property": "orbital make-up of the electronic states", "method": {"name": "r²SCAN, with Löwdin's projections of the states", "program": "our DFT code", "known_error": "In our tests on 61 crystals, our DFT code and VASP agreed within 0.05 eV on a centre and 1 point on a share nine times in ten, but another choice of orbitals often changes a share by 10 to 60% of itself, and typically moves a centre by 0.1 eV, or by 0.3 for an early metal's d and 0.7 for a metal's p."}, "notes": ["Our DFT code projects the states on free atoms' orbitals, made orthogonal by Löwdin's method, and our own script averages over energy, so counts and shares are approximate.", "A shell's centre is the mean energy of the middle 80% of its filled states, over all its element's atoms, and its marks are the means around their 10% and 90% points. Its count includes its share of the bonds, so a formally empty shell has one too.", "What a shell has below the lowest energy that is counted, as in the 2s bands of N, O and F, is left out, so its count can be short.", "In our tests against measurement (in arXiv:1505.05245 and arXiv:2007.11150), r²SCAN put the d states of Zn and Cd 1.6 to 3.2 eV too high.", "Energies are from the Fermi level, and states are counted down to −12 eV, or −17 for Zn 3d. A shell may have gaps between its marks, so its centre is a mean and needn't be a level. Weight in a distant band can pull a mark far out, and the centre too.", "Densities of states are of both spins, and are converged to about 5%, except beside narrow peaks and in dips. Those at the Fermi level are averaged over about 0.1 eV, so beside a steep edge they take in its tail.", "The rest of the states lies in shells that aren't named, such as most elements' outer s, or in no orbital, as between the atoms. Most metals' empty p shells aren't projected on, so their neighbours' counts and shares take in part of that weight."], "values": {"filled_shells": {"Ti 3d": {"electrons_per_atom": 3.0, "centre_eV": -1.66, "lower_mark_eV": -5.0, "upper_mark_eV": -0.3}, "Zn 3d": {"electrons_per_atom": 9.9, "centre_eV": -7.63, "lower_mark_eV": -7.9, "upper_mark_eV": -7.4}, "N 2p": {"electrons_per_atom": 4.2, "centre_eV": -4.78, "lower_mark_eV": -6.0, "upper_mark_eV": -3.5}}, "states_at_the_fermi_level_per_eV_per_atom": 0.69, "mean_states_per_eV_per_atom_in_ranges_from_the_fermi_level": {"−1.5 to 0 eV": 0.78, "−0.3 to 0 eV": 0.7, "0 to 0.3 eV": 0.67, "0 to 1.5 eV": 0.71}, "shares_at_the_fermi_level_percent": {"Ti 3d": 87, "N 2p": 1, "Zn 3d": 1, "the rest": 11}, "states_at_the_fermi_level_per_eV_per_atom_of_its_element": {"Ti 3d": 1.05, "Zn 3d": 0.026, "N 2p": 0.061}}, "structure": {"origin_choice": 2, "cell": {"a": 11.553}, "sites": [["Ti", "16c", 0, 0, 0], ["Ti", "48f", 0.4445, 0.125, 0.125], ["Zn", "32e", 0.2127, 0.2127, 0.2127], ["N", "16d", 0.5, 0.5, 0.5]], "relaxed_in": "r²SCAN", "starting_structure": "a calculated one from the Alexandria database"}, "ground_state": {"method": "r²SCAN", "program": "our DFT code", "energy_above_hull_meV_per_atom": 83, "magnetic_order": "none"}, "notes_on_the_results": {"notes": ["Within 1.5 eV of the Fermi level the density of states, per eV and atom and averaged over about 0.1 eV, is highest (1.26) at −0.90 eV. It stays above half of that from −1.13 to −0.12 eV. Within 1.5 eV of the Fermi level it is lowest (0.38) at +0.90 eV."]}, "run_times": {"this_property": ["Our DFT code, r²SCAN single point with density of states (28 atoms, 6×6×6 k-mesh, 10×10×10 k-mesh for the density of states): 22 s on 16 vCPUs (AMD EPYC)."]}}